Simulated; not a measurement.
{"formula": "Co2AlGe", "space_group": "P4/mmm", "property": "relaxed structure and formation energy", "method": {"name": "r²SCAN", "program": "dft", "known_error": "On magnetic metals in our tests, it missed measured formation enthalpies by 0.08 eV per atom and volumes by 2% on average. Its competing phases and elements may have used any of our builds. Put on one zero, their energies agreed within 0.13 meV per atom in nine of ten, but about one magnetic run in fifty ended in another state."}, "notes": ["A learned potential took the relaxation's first steps, and DFT finished it. No distortion of lower symmetry was looked for, except any that an order of spins or orbitals brings, so the crystal may be unstable against one.", "The hull is built from a list of measured and predicted phases of these elements, in the same method. Most of those were relaxed by a learned potential and then loosely by DFT, which in a few left the potential's cell as it was.", "In our tests the cohesive energies of 22 transition metals missed by 0.4 eV per atom on average, and a compound carries its elements' errors in proportion.", "The states at the Fermi level are averaged over about 0.1 eV.", "The formation energy is relative to ferromagnetic fcc Co (lower in r²SCAN than its usual form), fcc Al and diamond Ge.", "Our list of phases has no other structure of this formula, so none was compared.", "r²SCAN puts the magnetic metals Cr, Fe and Co too low in energy beside many of their compounds, so one that has been made can seem unstable, most of all where that element is among its competing phases. In our tests, the formation energies of CoSb, Co₂P, Zr₂Co, HfCo₂, FeGe, FeSi and Cr₃Si lay about 0.1 to 0.2 eV per atom above measured ones, but those of Pt's alloys with Cr or Fe (CrPt₃, FePt, FePt₃ and Fe₃Pt) lay about as far below.", "r²SCAN can give a metal moments that are too large, or that the real one lacks, and can choose the wrong order."], "values": {"formation_energy_eV_per_atom": -0.244, "energy_above_hull_meV_per_atom": 77, "cohesive_energy_eV_per_atom": 4.47, "band_gap_eV": 0.0, "states_at_fermi_level_per_eV_per_atom": 0.29, "unenhanced_sommerfeld_coefficient_mJ_per_K2_per_mol_of_atoms": 0.67, "density_g_per_cm3": 7.77, "volume_Å3_per_atom": 11.62, "magnetic_order": "ferromagnetic", "kind_of_order_is_decided_in_this_method": true, "net_moment_μB_per_formula_unit": 1.37, "dimensions_of_bonding": 3, "is_polar": false, "nearest_neighbours_Å": {"Co–Ge": 2.44, "Co–Al": 2.5}, "neighbours": {"Co": "4 Ge at 2.44 Å, 4 Al at 2.50 Å and 6 Co (1 at 2.73, 4 at 2.87 and 1 at 2.92 Å)", "Al": "8 Co at 2.50 Å, 2 Ge at 2.82 Å and 4 Al at 2.87 Å", "Ge": "8 Co at 2.44 Å, 2 Al at 2.82 Å and 4 Ge at 2.87 Å"}, "lowest_mixture_of_other_formulas": [{"formula": "CoAl", "space_group": "Pm-3m", "share_of_atoms": 0.5, "formation_energy_eV_per_atom": -0.537, "structure_is_from": "the Materials Project"}, {"formula": "CoGe", "space_group": "Pnma", "share_of_atoms": 0.5, "formation_energy_eV_per_atom": -0.104, "structure_is_by_analogy": true}], "energy_above_that_mixture_meV_per_atom": 77}, "structure": {"cell": {"a": 2.869, "c": 5.647}, "sites": [["Co", "2g", 0, 0, 0.2586], ["Al", "1c", 0.5, 0.5, 0], ["Ge", "1d", 0.5, 0.5, 0.5]], "relaxed_in": "r²SCAN", "before_relaxation": {"source": "a calculated one from the Alexandria database", "space_group": "P4/mmm", "cell": {"a": 2.893, "c": 5.72}, "sites": [["Co", "2g", 0, 0, 0.2569], ["Al", "1c", 0.5, 0.5, 0], ["Ge", "1d", 0.5, 0.5, 0.5]]}}, "run_times": {"relaxation_and_ground_state": ["The learned potential PET-OMat, first guess at the structure, which DFT may not use (4 atoms): 8 s on 4 vCPUs (AMD EPYC).", "r²SCAN single point, 17 runs: from 5 s (4 atoms, 192 k-points, spin-polarised) to 14 s (8 atoms, 512 k-points, spin-polarised, light settings) on 4 vCPUs (AMD EPYC), summing to 3.0 min.", "r²SCAN single point, 2 runs (16 atoms, spin-polarised): 12 s (256 k-points, light settings) and 15 s (432 k-points) on 16 vCPUs (AMD EPYC).", "r²SCAN relaxation, 2 runs (4 atoms, 810 k-points, spin-polarised): 14 s (7 steps) and 22 s (6 steps) on 4 vCPUs (AMD EPYC).", "r²SCAN relaxation, 3 runs (spin-polarised): from 13 s (4 atoms, 4,536 k-points, 4 steps) to 24 s (4 atoms, 4,536 k-points, 6 steps) on 16 vCPUs (AMD EPYC), summing to 56 s.", "r²SCAN single point with band energies (4 atoms, 4,536 k-points, bands at 369 k-points, spin-polarised): 14 s on 16 vCPUs (AMD EPYC).", "Together these used 41 vCPU-minutes."]}}